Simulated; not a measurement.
{"formula": "PdGa", "space_group": "P2_13", "property": "sound and Debye temperature", "units": {"Debye temperature": "K", "longitudinal speed of sound": "km/s", "transverse speed of sound": "km/s"}, "notes": ["The starting structure is a measured one from the Crystallography Open Database, with 8 atoms in the primitive cell.", "A method without structure_from relaxed the crystal itself. Its time sums all of its runs on this crystal, with any search of magnetic orders. A method with structure_from starts from that ground state, whose runs its time leaves out, and so does one with relaxed_again_from, which then relaxes the crystal by its own method. Runs on elements and free atoms, which many crystals share, are mostly left out too. Machines differ, so like runs' times can differ severalfold. K-points are counted before symmetry."], "notes_on_several_methods": [{"methods": ["B3LYP, from the polycrystal's moduli", "PBE0, from the polycrystal's moduli", "r²SCAN0, from the polycrystal's moduli", "r²SCANh, from the polycrystal's moduli"], "note": "With unscreened exchange a metal's shear constants may be further off."}], "caution": "Some of these results are doubtful; see the notes after them.", "calculated": {"the local density approximation": [{"method": "LDA, from the elastic constants", "program": "our DFT code", "structure_from": "LDA", "calculation": "Christoffel's equation for sound", "values": {"longitudinal speed of sound": 4.95, "transverse speed of sound": 2.47, "Debye temperature": 341}, "vCPU_hours": 1.1, "longest_run": "Our DFT code, LDA relaxation in a fixed cell for the elastic constants (8 atoms, 14×14×14 k-mesh, 4 steps): 2.8 min on 16 vCPUs (Intel Xeon)"}], "GGAs": [{"method": "AM05, from the elastic constants", "program": "VASP 6.6.1", "structure_from": "AM05", "calculation": "Christoffel's equation for sound", "values": {"longitudinal speed of sound": 4.87, "transverse speed of sound": 2.46, "Debye temperature": 337}}, {"method": "BLYP, from the elastic constants", "program": "our DFT code", "structure_from": "BLYP", "calculation": "Christoffel's equation for sound", "values": {"longitudinal speed of sound": 3.63, "transverse speed of sound": 1.92, "Debye temperature": 250}, "vCPU_hours": 0.78, "longest_run": "Our DFT code, BLYP relaxation in a fixed cell for the elastic constants (8 atoms, 13×13×13 k-mesh, 5 steps): 96 s on 16 vCPUs (AMD EPYC)"}, {"method": "PBE, from the elastic constants", "program": "our DFT code", "structure_from": "PBE", "calculation": "Christoffel's equation for sound", "values": {"longitudinal speed of sound": 4.53, "transverse speed of sound": 2.3, "Debye temperature": 310}, "vCPU_hours": 0.92, "longest_run": "Our DFT code, PBE relaxation in a fixed cell for the elastic constants (8 atoms, 14×14×14 k-mesh, 4 steps): 1.8 min on 16 vCPUs (AMD EPYC)"}, {"method": "PBEsol, from the elastic constants", "program": "our DFT code", "structure_from": "PBEsol", "calculation": "Christoffel's equation for sound", "values": {"longitudinal speed of sound": 4.84, "transverse speed of sound": 2.44, "Debye temperature": 333}, "vCPU_hours": 1.0, "longest_run": "Our DFT code, PBEsol relaxation in a fixed cell for the elastic constants (8 atoms, 14×14×14 k-mesh, 4 steps): 2.2 min on 16 vCPUs (AMD EPYC)"}, {"method": "revPBE, from the elastic constants", "program": "our DFT code", "structure_from": "revPBE", "calculation": "Christoffel's equation for sound", "values": {"longitudinal speed of sound": 4.41, "transverse speed of sound": 2.26, "Debye temperature": 302}, "vCPU_hours": 1.1, "longest_run": "Our DFT code, revPBE relaxation in a fixed cell for the elastic constants (8 atoms, 14×14×14 k-mesh, 4 steps): 2.4 min on 16 vCPUs (AMD EPYC)"}, {"method": "RPBE, from the elastic constants", "program": "our DFT code", "structure_from": "RPBE", "calculation": "Christoffel's equation for sound", "values": {"longitudinal speed of sound": 4.36, "transverse speed of sound": 2.25, "Debye temperature": 299}, "vCPU_hours": 0.99, "longest_run": "Our DFT code, RPBE relaxation in a fixed cell for the elastic constants (8 atoms, 14×14×14 k-mesh, 4 steps): 2.0 min on 16 vCPUs (AMD EPYC)"}], "GGAs with dispersion forces": [{"method": "BEEF-vdW, from the elastic constants", "program": "VASP 6.6.1", "structure_from": "BEEF-vdW", "calculation": "Christoffel's equation for sound", "values": {"longitudinal speed of sound": 4.3, "transverse speed of sound": 2.2, "Debye temperature": 293}}, {"method": "optB86b-vdW, from the elastic constants", "program": "VASP 6.6.1", "structure_from": "optB86b-vdW", "calculation": "Christoffel's equation for sound", "values": {"longitudinal speed of sound": 4.64, "transverse speed of sound": 2.34, "Debye temperature": 317}}, {"method": "optB88-vdW, from the elastic constants", "program": "VASP 6.6.1", "structure_from": "optB88-vdW", "calculation": "Christoffel's equation for sound", "values": {"longitudinal speed of sound": 4.41, "transverse speed of sound": 2.22, "Debye temperature": 298}}, {"method": "PBE+D3, from the elastic constants", "program": "our DFT code", "structure_from": "PBE+D3", "calculation": "Christoffel's equation for sound", "values": {"longitudinal speed of sound": 4.79, "transverse speed of sound": 2.43, "Debye temperature": 332}, "vCPU_hours": 0.95, "longest_run": "Our DFT code, PBE+D3 relaxation in a fixed cell for the elastic constants (8 atoms, 14×14×14 k-mesh, 4 steps): 1.9 min on 16 vCPUs (AMD EPYC)"}, {"method": "rev-vdW-DF2, from the elastic constants", "program": "VASP 6.6.1", "structure_from": "rev-vdW-DF2", "calculation": "Christoffel's equation for sound", "values": {"longitudinal speed of sound": 4.59, "transverse speed of sound": 2.32, "Debye temperature": 313}}, {"method": "revPBE+D3, from the elastic constants", "program": "our DFT code", "structure_from": "revPBE+D3", "calculation": "Christoffel's equation for sound", "values": {"longitudinal speed of sound": 4.91, "transverse speed of sound": 2.5, "Debye temperature": 343}, "vCPU_hours": 0.81, "longest_run": "Our DFT code, revPBE+D3 relaxation in a fixed cell for the elastic constants (8 atoms, 14×14×14 k-mesh, 4 steps): 94 s on 16 vCPUs (AMD EPYC)"}, {"method": "rVV10, from the elastic constants", "program": "VASP 6.6.1", "structure_from": "rVV10", "calculation": "Christoffel's equation for sound", "values": {"longitudinal speed of sound": 4.37, "transverse speed of sound": 2.2, "Debye temperature": 294}}, {"method": "vdW-DF-cx, from the elastic constants", "program": "VASP 6.6.1", "structure_from": "vdW-DF-cx", "calculation": "Christoffel's equation for sound", "values": {"longitudinal speed of sound": 4.77, "transverse speed of sound": 2.4, "Debye temperature": 327}}, {"method": "vdW-DF2, from the elastic constants", "program": "VASP 6.6.1", "structure_from": "vdW-DF2", "calculation": "Christoffel's equation for sound", "values": {"longitudinal speed of sound": 3.24, "transverse speed of sound": 1.74, "Debye temperature": 222}}, {"method": "vdW-DF3-opt2, from the elastic constants", "program": "VASP 6.6.1", "structure_from": "vdW-DF3-opt2", "calculation": "Christoffel's equation for sound", "values": {"longitudinal speed of sound": 4.61, "transverse speed of sound": 2.32, "Debye temperature": 315}}], "meta-GGAs": [{"method": "LAK, from the elastic constants", "program": "VASP 6.6.1", "structure_from": "LAK", "calculation": "Christoffel's equation for sound", "values": {"longitudinal speed of sound": 4.36, "transverse speed of sound": 2.19, "Debye temperature": 293}}, {"method": "MS2, from the elastic constants", "program": "VASP 6.6.1", "structure_from": "MS2", "calculation": "Christoffel's equation for sound", "values": {"longitudinal speed of sound": 4.88, "transverse speed of sound": 2.47, "Debye temperature": 338}}, {"method": "OFR2, from the elastic constants", "program": "VASP 6.6.1", "structure_from": "OFR2", "calculation": "Christoffel's equation for sound", "values": {"longitudinal speed of sound": 4.77, "transverse speed of sound": 2.38, "Debye temperature": 325}}, {"method": "revTPSS, from the elastic constants", "program": "VASP 6.6.1", "structure_from": "revTPSS", "calculation": "Christoffel's equation for sound", "values": {"longitudinal speed of sound": 4.95, "transverse speed of sound": 2.49, "Debye temperature": 341}}, {"method": "r²SCAN+D3, from the elastic constants", "program": "our DFT code", "structure_from": "r²SCAN+D3", "calculation": "Christoffel's equation for sound", "values": {"longitudinal speed of sound": 4.87, "transverse speed of sound": 2.44, "Debye temperature": 335}, "vCPU_hours": 2.2, "longest_run": "Our DFT code, r²SCAN+D3 relaxation in a fixed cell for the elastic constants (8 atoms, 14×14×14 k-mesh, 4 steps): 5.4 min on 16 vCPUs (Intel Xeon)"}, {"method": "r²SCAN+D4, from the elastic constants", "program": "our DFT code", "structure_from": "r²SCAN+D4", "calculation": "Christoffel's equation for sound", "values": {"longitudinal speed of sound": 4.83, "transverse speed of sound": 2.42, "Debye temperature": 331}, "vCPU_hours": 2.1, "longest_run": "Our DFT code, r²SCAN+D4 relaxation in a fixed cell for the elastic constants (8 atoms, 14×14×14 k-mesh, 4 steps): 3.8 min on 16 vCPUs (AMD EPYC)"}, {"method": "r²SCAN+rVV10, from the elastic constants", "program": "our DFT code", "structure_from": "r²SCAN+rVV10", "calculation": "Christoffel's equation for sound", "values": {"longitudinal speed of sound": 4.85, "transverse speed of sound": 2.43, "Debye temperature": 333}, "vCPU_hours": 1.5, "longest_run": "Our DFT code, r²SCAN+rVV10 relaxation in a fixed cell for the elastic constants (8 atoms, 14×14×14 k-mesh, 4 steps): 2.9 min on 16 vCPUs (AMD EPYC)"}, {"method": "r²SCAN, from the elastic constants", "program": "our DFT code", "structure_from": "r²SCAN", "calculation": "Christoffel's equation for sound", "values": {"longitudinal speed of sound": 4.75, "transverse speed of sound": 2.39, "Debye temperature": 325}, "vCPU_hours": 1.6, "longest_run": "Our DFT code, r²SCAN relaxation in a fixed cell for the elastic constants (8 atoms, 14×14×14 k-mesh, 4 steps): 3.0 min on 16 vCPUs (AMD EPYC)"}, {"method": "r²SCAN, from the elastic constants", "program": "VASP 6.6.1", "structure_from": "r²SCAN", "calculation": "Christoffel's equation for sound", "values": {"longitudinal speed of sound": 4.73, "transverse speed of sound": 2.37, "Debye temperature": 323}}, {"method": "SCAN, from the elastic constants", "program": "VASP 6.6.1", "structure_from": "SCAN", "calculation": "Christoffel's equation for sound", "values": {"longitudinal speed of sound": 4.81, "transverse speed of sound": 2.46, "Debye temperature": 336}}], "hybrid functionals": [{"method": "B3LYP, from the polycrystal's moduli", "program": "our DFT code", "structure_from": "B3LYP", "calculation": "small strains in a hybrid", "notes": ["Our DFT code strained the relaxed crystal in B3LYP. Its stresses are corrected for a coarse k-mesh by runs of r²SCAN."], "caution": "Some of these results are doubtful; see the notes after them.", "values": {"Debye temperature": 264}, "vCPU_hours": 5.4, "longest_run": "Our DFT code, r²SCAN relaxation in a fixed cell for the elastic constants (8 atoms, 14×14×14 k-mesh, 4 steps): 6.3 min on 16 vCPUs (Intel Xeon)", "notes_on_the_results": {"notes": ["With 128 k-points on the coarse mesh in place of 125, the bulk and shear moduli are 95.3 and 40.2 GPa, and single strains' stiffnesses move by up to 14%."]}}, {"method": "HSE06+D3, from the polycrystal's moduli", "program": "our DFT code", "structure_from": "HSE06+D3", "calculation": "small strains in HSE06", "notes": ["Our DFT code strained the relaxed crystal in HSE06+D3. Its stresses are corrected for a coarse k-mesh by runs of r²SCAN+rVV10."], "caution": "Some of these results are doubtful; see the notes after them.", "values": {"Debye temperature": 356}, "vCPU_hours": 4.3, "longest_run": "Our DFT code, HSE06+D3 relaxation in a fixed cell for the elastic constants (8 atoms, 5×5×5 k-mesh, 4 steps): 3.9 min on 16 vCPUs (AMD EPYC)", "notes_on_the_results": {"notes": ["With 128 k-points on the coarse mesh in place of 125, the bulk and shear moduli are 174 and 71.1 GPa, and single strains' stiffnesses move by up to 5%."]}}, {"method": "HSE06, from the polycrystal's moduli", "program": "our DFT code", "structure_from": "HSE06", "calculation": "small strains in HSE06", "notes": ["Our DFT code strained the relaxed crystal in HSE06. Its stresses are corrected for a coarse k-mesh by runs of r²SCAN."], "caution": "Some of these results are doubtful; see the notes after them.", "values": {"Debye temperature": 327}, "vCPU_hours": 5.8, "longest_run": "Our DFT code, r²SCAN relaxation in a fixed cell for the elastic constants (8 atoms, 14×14×14 k-mesh, 4 steps): 7.0 min on 16 vCPUs (Intel Xeon)", "notes_on_the_results": {"notes": ["With 128 k-points on the coarse mesh in place of 125, the bulk and shear moduli are 143 and 59.4 GPa, and single strains' stiffnesses move by up to 6%."]}}, {"method": "HSEsol, from the polycrystal's moduli", "program": "our DFT code", "structure_from": "HSEsol", "calculation": "small strains in a hybrid", "notes": ["Our DFT code strained the relaxed crystal in HSEsol. Its stresses are corrected for a coarse k-mesh by runs of r²SCAN."], "caution": "Some of these results are doubtful; see the notes after them.", "values": {"Debye temperature": 342}, "vCPU_hours": 7.4, "longest_run": "Our DFT code, r²SCAN relaxation in a fixed cell for the elastic constants (8 atoms, 14×14×14 k-mesh, 4 steps): 7.3 min on 16 vCPUs (Intel Xeon)", "notes_on_the_results": {"notes": ["With 128 k-points on the coarse mesh in place of 125, the bulk and shear moduli are 161 and 65.2 GPa, and single strains' stiffnesses move by up to 5%."]}}, {"method": "PBE0, from the polycrystal's moduli", "program": "our DFT code", "structure_from": "PBE0", "calculation": "small strains in a hybrid", "notes": ["Our DFT code strained the relaxed crystal in PBE0. Its stresses are corrected for a coarse k-mesh by runs of r²SCAN."], "caution": "Some of these results are doubtful; see the notes after them.", "values": {"Debye temperature": 319}, "vCPU_hours": 6.8, "longest_run": "Our DFT code, r²SCAN relaxation in a fixed cell for the elastic constants (8 atoms, 14×14×14 k-mesh, 4 steps): 5.7 min on 16 vCPUs (Intel Xeon)", "notes_on_the_results": {"notes": ["With 128 k-points on the coarse mesh in place of 125, the bulk and shear moduli are 145 and 62.7 GPa, and single strains' stiffnesses move by up to 18%."]}}, {"method": "r²SCAN0, from the polycrystal's moduli", "program": "our DFT code", "structure_from": "r²SCAN0", "calculation": "small strains in a hybrid", "notes": ["Our DFT code strained the relaxed crystal in r²SCAN0. Its stresses are corrected for a coarse k-mesh by runs of r²SCAN."], "caution": "Some of these results are doubtful; see the notes after them.", "values": {"Debye temperature": 331}, "vCPU_hours": 6.5, "longest_run": "Our DFT code, r²SCAN0 relaxation in a fixed cell for the elastic constants (8 atoms, 5×5×5 k-mesh, 4 steps): 5.7 min on 16 vCPUs (Intel Xeon)", "notes_on_the_results": {"notes": ["With 128 k-points on the coarse mesh in place of 125, the bulk and shear moduli are 157 and 67.6 GPa, and single strains' stiffnesses move by up to 17%."]}}, {"method": "r²SCANh, from the polycrystal's moduli", "program": "our DFT code", "structure_from": "r²SCANh", "calculation": "small strains in a hybrid", "notes": ["Our DFT code strained the relaxed crystal in r²SCANh. Its stresses are corrected for a coarse k-mesh by runs of r²SCAN."], "caution": "Some of these results are doubtful; see the notes after them.", "values": {"Debye temperature": 327}, "vCPU_hours": 5.2, "longest_run": "Our DFT code, r²SCAN relaxation in a fixed cell for the elastic constants (8 atoms, 14×14×14 k-mesh, 4 steps): 3.9 min on 16 vCPUs (AMD EPYC)", "notes_on_the_results": {"notes": ["With 128 k-points on the coarse mesh in place of 125, the bulk and shear moduli are 153 and 60.6 GPa, and single strains' stiffnesses move by up to 8%."]}}]}, "notes_on_the_results": {"notes_on_several_methods": [{"methods": ["B3LYP, from the polycrystal's moduli", "HSE06+D3, from the polycrystal's moduli", "HSE06, from the polycrystal's moduli", "HSEsol, from the polycrystal's moduli", "PBE0, from the polycrystal's moduli", "r²SCAN0, from the polycrystal's moduli", "r²SCANh, from the polycrystal's moduli"], "note": "r²SCAN has next to no gap there, so that correction is rough."}]}}